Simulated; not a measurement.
{"material": "amorphous SiO₂/largely crystalline HfO₂ with an oxide layer of Nd, at 3.6×10¹⁴ cations/cm²", "family": "thinner and thicker dipole layers between amorphous silica and largely crystalline hafnia", "design": {"dopant": "Nd", "codopant": null, "share": 50, "cations": 4}, "added_cations_1e14_per_cm2": {"Nd": 3.63}, "method": "Learned potentials made this structure. NEP89 quenched the two films, and PET-MAD relaxed them, and then, with every mass set to 25 u, melted the middle of the stack at 5000 K, held it at 3200 K for 4.5 ps, cooled it to 1400 K in 9 ps and then to 100 K, and relaxed it. r²SCAN in our DFT code at 500 eV (PAW, Γ point, dipole correction) then relaxed it for up to 12 steps, towards 0.12 eV/Å. Atoms tagged 0 stayed where the potentials put them, and those tagged 2 moved as one body. The undoped stacks' and crystalline oxides' values were calculated beforehand in our DFT code, with the same PAW files. A threshold shift is the vacuum step of a blank, which is the same stack with a layer of HfO₂, less this stack's. The learned potential is poor for open 4f shells, so it melted La in place of Nd, and only the DFT relaxation tells the two apart. There Nd is trivalent, with its 4f electrons held in the core, so their levels are left out of the gap. The blank's layer has as many cations as this one. What HSE06 adds to the blank is taken from a blank with eight. No cell was tested for whether bonds still join the silica to the hafnia.", "check_against_measurements": "At this dose the method failed its check. With La, Al and Y, mean shifts from the blank were 0.165 V off, where predicting no shift gives 0.166, though the three came out in the measured order. From the stack with no layer, which wasn't the check's zero, they were 0.05 V off. The measured values were interpolated or scaled from other doses, and the other elements and quantities are unchecked at this one. No measured shift was compared for Nd.", "limits": "There is no silicon channel, gate metal or fixed charge, and the layer was put at the interface by hand. The potentials have no explicit long-range electrostatics. PET-MAD's energies favour large dipoles more than r²SCAN's do, so it probably exaggerates differences between layers. The slab's free faces can set its gap. The melt's height is fixed by an assumed volume for each oxide, which the added thickness mostly repeats.", "note": "This is one small glass. Its step scatters from glass to glass by 0.6 to 1.2 V, depending on the layer, so only the mean of many is a prediction. A state's shares are as our DFT code divides it among the atoms, and another division would give other shares.", "caution": "Some of these results are doubtful; see the notes after them.", "zero_of_the_shifts": "The blank only adds HfO₂ to HfO₂, which should shift nothing, yet its vacuum step lies 0.21 ± 0.05 V from that of the stack with no layer, for an unknown cause. So the zero of these shifts is unsure by about that much, and those from the blank were mostly more negative than the measured ones.", "threshold_shift_of_all_cells_V": {"mean": -0.3, "standard_error": 0.073, "cells": 127, "mean_from_the_stack_with_no_layer": -0.086}, "r2SCAN": {"vacuum_step_hafnia_less_silica_eV": -1.46, "slab_gap_eV": 4.272, "highest_filled_state_shares": {"Si": 0.0, "O": 0.96, "Hf": 0.04, "Nd": 0.0}, "lowest_empty_state_shares": {"Si": 0.0, "O": 0.4, "Hf": 0.6, "Nd": 0.0}, "threshold_shift_V": 0.02, "largest_force_left_eV_per_angstrom": 0.116, "dopants": {"Nd": {"effective_coordination_number": 5.9, "oxygen_bond_angstrom": 2.412, "share_of_its_oxygens_on_Si": 0.45, "share_of_its_oxygens_on_Hf": 0.73}}, "Si_O_Si_bridges": 43, "oxygens_on_one_Si": 10, "O_O_bonds": 0}, "structure_from_the_learned_potentials": {"cell_angstrom": [10.5, 10.5, 28.0], "elements": "Si Si Si O O Si O Si O O O O O Si O Si O Si O O O Si O O Si O O O O O Si Si Si O Si Si O Si O O O O Si O Si O O O O O Si Si O O O Si Si O O O Si O O Si O O O O O O O O O O Hf O Hf Hf Hf O O Hf O O O O O O Hf Hf O Hf Hf O O Hf Hf O O Hf Hf Hf O O O Hf O Hf O Hf Hf O O O O O Hf O O Hf O O O O O O O O O O Hf O O O O O Hf O O Hf O O O Hf O O O Nd Nd O Nd O Nd O", "tags": "0111111110000101010111011111001000110011111001111100000000010000100101112111222211211221122121221212212121112212111211221111212112112221212222211111111111", "positions_angstrom": [[6.223, 4.49, 6.593], [5.271, 4.431, 9.255], [8.757, 2.508, 11.028], [2.98, 3.609, 13.355], [0.957, 8.191, 13.948], [2.554, 5.42, 9.699], [1.118, 4.876, 9.255], [10.312, 7.751, 12.836], [9.614, 6.414, 13.476], [4.187, 0.811, 5.942], [7.568, 8.087, 6.044], [6.368, 3.982, 8.12], [7.666, 4.291, 5.845], [5.143, 9.425, 13.914], [9.73, 7.758, 7.525], [5.975, 3.341, 11.863], [4.166, 2.169, 8.136], [9.786, 1.802, 13.866], [9.373, 4.705, 7.779], [9.594, 1.761, 12.215], [5.312, 4.753, 12.518], [4.012, 9.595, 11.106], [4.89, 8.663, 6.397], [3.506, 6.277, 13.548], [7.549, 8.812, 11.995], [5.753, 5.82, 9.936], [7.267, 7.482, 11.093], [7.084, 10.017, 10.998], [3.679, 10.112, 8.236], [10.27, 10.38, 7.252], [7.451, 0.098, 9.488], [9.988, 9.17, 8.266], [6.169, 7.696, 6.853], [6.127, 0.39, 8.417], [6.063, 7.384, 9.978], [3.624, 4.898, 12.679], [9.416, 6.224, 5.495], [9.2, 7.764, 5.99], [9.732, 3.448, 10.161], [2.951, 5.087, 11.224], [4.199, 9.741, 12.679], [0.477, 7.652, 11.313], [1.538, 8.224, 10.188], [8.571, 9.499, 8.943], [10.389, 3.931, 8.792], [4.866, 8.336, 10.528], [8.134, 1.509, 9.887], [5.306, 3.269, 10.382], [2.436, 7.03, 9.571], [9.06, 8.821, 12.578], [9.216, 4.729, 6.149], [3.746, 9.859, 6.615], [6.428, 7.874, 8.476], [5.076, 3.48, 5.987], [2.205, 9.547, 6.075], [0.645, 10.102, 5.919], [0.906, 2.618, 6.25], [0.977, 9.071, 8.886], [0.717, 1.18, 5.447], [3.749, 4.797, 8.767], [3.995, 2.358, 6.516], [5.842, 6.102, 6.554], [2.51, 2.918, 6.124], [4.596, 0.791, 8.898], [4.391, 0.551, 10.47], [0.59, 2.769, 7.87], [10.373, 3.712, 5.573], [2.452, 9.297, 10.945], [10.183, 8.895, 5.224], [10.308, 3.344, 14.202], [6.633, 0.94, 17.055], [4.435, 8.306, 14.896], [9.776, 4.709, 20.954], [6.165, 3.563, 17.436], [8.157, 10.037, 17.538], [9.753, 0.909, 17.084], [1.027, 0.574, 21.247], [6.276, 8.483, 22.344], [2.772, 3.236, 22.346], [6.276, 9.956, 20.954], [4.86, 4.552, 15.282], [9.897, 2.338, 18.568], [6.275, 1.984, 20.761], [2.157, 8.691, 16.657], [4.491, 8.544, 18.669], [4.524, 1.94, 22.719], [1.026, 1.944, 22.719], [4.531, 1.138, 18.985], [6.456, 2.043, 18.706], [9.775, 3.238, 22.346], [2.777, 9.959, 20.96], [7.956, 4.728, 17.445], [6.272, 3.235, 22.346], [9.614, 3.705, 16.909], [1.026, 7.192, 22.72], [9.779, 8.487, 22.348], [0.746, 10.283, 16.283], [2.776, 1.987, 20.76], [0.99, 0.737, 19.137], [4.525, 0.573, 21.246], [4.523, 5.821, 21.239], [9.673, 7.321, 18.47], [6.279, 7.233, 20.757], [4.428, 5.954, 19.071], [8.021, 1.94, 22.717], [2.423, 7.208, 15.02], [6.579, 8.841, 17.002], [2.521, 1.991, 18.674], [8.026, 7.19, 22.713], [1.025, 5.826, 21.243], [6.324, 7.54, 18.574], [1.022, 4.387, 22.772], [8.055, 0.764, 19.151], [1.077, 3.324, 18.786], [5.332, 0.215, 14.822], [4.524, 4.381, 22.767], [9.782, 5.139, 15.051], [1.025, 6.664, 18.94], [9.782, 1.989, 20.762], [2.776, 8.485, 22.346], [3.343, 3.322, 17.347], [5.68, 2.17, 12.862], [2.284, 0.978, 16.785], [8.085, 8.589, 18.973], [8.024, 4.382, 22.768], [8.03, 6.058, 19.063], [9.778, 9.959, 20.959], [9.283, 6.277, 16.789], [1.276, 5.548, 15.243], [6.275, 4.706, 20.954], [2.9, 7.305, 18.529], [6.28, 6.166, 17.067], [4.527, 7.188, 22.713], [2.774, 7.236, 20.759], [9.786, 7.238, 20.76], [7.741, 4.709, 15.224], [8.024, 5.821, 21.241], [8.401, 1.418, 14.536], [2.772, 4.709, 20.957], [8.025, 0.571, 21.246], [4.528, 9.63, 22.771], [8.024, 9.631, 22.772], [1.028, 9.635, 22.776], [4.574, 4.847, 17.202], [7.602, 3.474, 11.673], [3.286, 6.393, 16.778], [0.51, 0.875, 14.543], [2.048, 3.122, 15.237], [4.484, 10.067, 16.893], [8.115, 3.311, 18.955], [6.085, 6.255, 14.504], [6.537, 8.727, 13.315], [6.443, 2.371, 14.973], [9.902, 8.906, 17.144]]}, "structure_after_r2SCAN": {"cell_angstrom": [10.5, 10.5, 28.0], "elements": "Si Si Si O O Si O Si O O O O O Si O Si O Si O O O Si O O Si O O O O O Si Si Si O Si Si O Si O O O O Si O Si O O O O O Si Si O O O Si Si O O O Si O O Si O O O O O O O O O O Hf O Hf Hf Hf O O Hf O O O O O O Hf Hf O Hf Hf O O Hf Hf O O Hf Hf Hf O O O Hf O Hf O Hf Hf O O O O O Hf O O Hf O O O O O O O O O O Hf O O O O O Hf O O Hf O O O Hf O O O Nd Nd O Nd O Nd O", "tags": "0111111110000101010111011111001000110011111001111100000000010000100101112111222211211221122121221212212121112212111211221111212112112221212222211111111111", "positions_angstrom": [[6.223, 4.49, 6.593], [5.257, 4.448, 9.228], [8.735, 2.5, 10.939], [3.008, 3.552, 13.238], [0.909, 8.268, 13.928], [2.557, 5.43, 9.638], [1.116, 4.896, 9.212], [10.3, 7.822, 12.774], [9.582, 6.473, 13.336], [4.187, 0.811, 5.942], [7.568, 8.087, 6.044], [6.368, 3.982, 8.12], [7.666, 4.291, 5.845], [5.151, 9.411, 13.855], [9.73, 7.758, 7.525], [5.98, 3.331, 11.78], [4.166, 2.169, 8.136], [9.75, 1.782, 13.715], [9.373, 4.705, 7.779], [9.541, 1.676, 12.082], [5.329, 4.741, 12.435], [4.009, 9.594, 11.075], [4.89, 8.663, 6.397], [3.533, 6.266, 13.432], [7.559, 8.851, 11.945], [5.748, 5.821, 9.934], [7.291, 7.509, 11.057], [7.09, 10.064, 10.972], [3.679, 10.112, 8.236], [10.27, 10.38, 7.252], [7.453, 0.111, 9.452], [9.988, 9.17, 8.266], [6.169, 7.696, 6.853], [6.127, 0.39, 8.417], [6.067, 7.383, 9.97], [3.64, 4.859, 12.597], [9.416, 6.224, 5.495], [9.2, 7.764, 5.99], [9.757, 3.462, 10.165], [2.96, 5.073, 11.153], [4.172, 9.712, 12.649], [0.495, 7.67, 11.286], [1.554, 8.225, 10.162], [8.571, 9.499, 8.943], [10.389, 3.931, 8.792], [4.875, 8.336, 10.519], [8.132, 1.54, 9.77], [5.264, 3.264, 10.328], [2.451, 7.041, 9.533], [9.07, 8.904, 12.523], [9.216, 4.729, 6.149], [3.746, 9.859, 6.615], [6.428, 7.874, 8.476], [5.076, 3.48, 5.987], [2.205, 9.547, 6.075], [0.645, 10.102, 5.919], [0.906, 2.618, 6.25], [0.977, 9.071, 8.886], [0.717, 1.18, 5.447], [3.756, 4.826, 8.696], [3.995, 2.358, 6.516], [5.842, 6.102, 6.554], [2.51, 2.918, 6.124], [4.596, 0.791, 8.898], [4.393, 0.557, 10.465], [0.59, 2.769, 7.87], [10.373, 3.712, 5.573], [2.453, 9.31, 10.91], [10.183, 8.895, 5.224], [10.287, 3.33, 13.986], [6.64, 0.947, 16.813], [4.463, 8.276, 14.824], [9.782, 4.742, 20.672], [6.146, 3.561, 17.203], [8.167, 10.031, 17.257], [9.804, 0.882, 16.826], [1.032, 0.607, 20.965], [6.281, 8.515, 22.062], [2.777, 3.269, 22.064], [6.281, 9.989, 20.673], [4.874, 4.512, 15.074], [9.885, 2.34, 18.289], [6.281, 2.017, 20.48], [2.213, 8.67, 16.571], [4.509, 8.54, 18.436], [4.529, 1.972, 22.437], [1.031, 1.977, 22.437], [4.533, 1.137, 18.707], [6.472, 2.046, 18.445], [9.781, 3.271, 22.065], [2.782, 9.992, 20.679], [7.941, 4.728, 17.188], [6.278, 3.268, 22.064], [9.606, 3.693, 16.653], [1.031, 7.225, 22.438], [9.784, 8.52, 22.066], [0.776, 10.24, 16.042], [2.782, 2.019, 20.479], [1.008, 0.725, 18.851], [4.531, 0.605, 20.964], [4.529, 5.854, 20.958], [9.677, 7.317, 18.207], [6.284, 7.266, 20.475], [4.454, 5.969, 18.804], [8.027, 1.972, 22.436], [2.419, 7.17, 14.867], [6.576, 8.856, 16.749], [2.521, 1.987, 18.391], [8.032, 7.222, 22.431], [1.03, 5.859, 20.962], [6.321, 7.546, 18.296], [1.027, 4.419, 22.491], [8.083, 0.774, 18.87], [1.071, 3.308, 18.494], [5.306, 0.24, 14.71], [4.53, 4.414, 22.486], [9.768, 5.126, 14.821], [1.022, 6.648, 18.696], [9.787, 2.022, 20.481], [2.782, 8.518, 22.064], [3.3, 3.317, 17.05], [5.713, 2.136, 12.751], [2.334, 0.946, 16.504], [8.096, 8.6, 18.696], [8.029, 4.415, 22.487], [8.022, 6.073, 18.79], [9.784, 9.992, 20.678], [9.287, 6.255, 16.542], [1.272, 5.499, 15.005], [6.28, 4.739, 20.672], [2.886, 7.34, 18.261], [6.266, 6.17, 16.782], [4.532, 7.22, 22.431], [2.78, 7.269, 20.478], [9.792, 7.271, 20.478], [7.723, 4.684, 14.983], [8.03, 5.854, 20.96], [8.385, 1.411, 14.428], [2.778, 4.742, 20.676], [8.031, 0.604, 20.964], [4.533, 9.662, 22.489], [8.03, 9.664, 22.49], [1.033, 9.668, 22.494], [4.549, 4.826, 16.967], [7.597, 3.488, 11.565], [3.24, 6.336, 16.556], [0.523, 0.898, 14.343], [1.945, 3.062, 15.04], [4.482, 10.085, 16.744], [8.112, 3.32, 18.691], [6.056, 6.241, 14.329], [6.552, 8.726, 13.265], [6.424, 2.377, 14.838], [9.92, 8.879, 16.875]]}, "notes_on_the_results": {"known_limit": "Where our DFT code holds a lanthanide's 4f shell in the core, it uses pslibrary's PAW files with an added f projector. That projector was set by agreement with VASP, so a repeat in VASP isn't wholly independent. "}, "run_times": ["melt and quench of 2 cells with the learned potential PET-MAD, 64 runs (154 atoms): 2,499 to 5,071 s each on 4 vCPUs (AMD EPYC, Intel Xeon).", "r²SCAN relaxation in our DFT code, 127 runs (154 atoms): 107 to 627 s each on 16 vCPUs (AMD EPYC, Intel Xeon).", "HSE06 single point in our DFT code, 4 runs (154 atoms): 523 to 857 s each on 16 vCPUs (AMD EPYC, Intel Xeon)."]}